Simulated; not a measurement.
{"formula": "LaYIrZn", "space_group": "F-43m", "property": "relaxed structure and formation energy", "method": {"name": "r²SCAN", "program": "dft", "known_error": "On alloys and other crystals with few anions or none in our tests, it missed measured formation enthalpies by 0.05 eV per atom and volumes by 1.5% on average. Its competing phases and elements may have used any of our builds. Put on one zero, their energies agreed within 0.13 meV per atom in nine of ten, but about one magnetic run in fifty ended in another state."}, "notes": ["A learned potential took the relaxation's first steps, and DFT finished it. No distortion of lower symmetry was looked for, except any that an order of spins or orbitals brings, so the crystal may be unstable against one.", "The values with spin–orbit coupling rest on a further run, with no atom moved. All the others leave it out.", "The hull is built from a list of measured and predicted phases of these elements, in the same method. Most of those were relaxed by a learned potential and then loosely by DFT, which in a few left the potential's cell as it was.", "In our tests the cohesive energies of 22 transition metals missed by 0.4 eV per atom on average, and a compound carries its elements' errors in proportion.", "The states at the Fermi level are averaged over about 0.1 eV.", "Our list of phases has no other structure of this formula, so none was compared."], "structure": {"cell": {"a": 7.133}, "sites": [["La", "4a", 0, 0, 0], ["Y", "4b", 0.5, 0.5, 0.5], ["Ir", "4c", 0.25, 0.25, 0.25], ["Zn", "4d", 0.75, 0.75, 0.75]], "relaxed_in": "r²SCAN", "before_relaxation": {"source": "a calculated one from the Alexandria database", "space_group": "F-43m", "cell": {"a": 7.169}, "sites": [["La", "4a", 0, 0, 0], ["Y", "4b", 0.5, 0.5, 0.5], ["Ir", "4c", 0.25, 0.25, 0.25], ["Zn", "4d", 0.75, 0.75, 0.75]]}}, "values": {"formation_energy_eV_per_atom": -0.556, "energy_above_hull_meV_per_atom": 107, "cohesive_energy_eV_per_atom": 4.72, "band_gap_eV": 0.0, "states_at_fermi_level_per_eV_per_atom": 0.49, "unenhanced_sommerfeld_coefficient_mJ_per_K2_per_mol_of_atoms": 1.16, "density_g_per_cm3": 8.88, "volume_Å3_per_atom": 22.69, "magnetic_order": "none", "formation_energy_with_spin_orbit_eV_per_atom": -0.549, "band_gap_with_spin_orbit_eV": 0.0, "states_at_fermi_level_with_spin_orbit_per_eV_per_atom": 0.49, "dimensions_of_bonding": 3, "is_polar": false, "nearest_neighbours_Å": {"La–Ir": 3.09, "Y–Ir": 3.09, "Y–Zn": 3.09}, "neighbours": {"La": "4 Ir at 3.09 Å, 4 Zn at 3.09 Å and 6 Y at 3.57 Å", "Y": "4 Ir at 3.09 Å, 4 Zn at 3.09 Å and 6 La at 3.57 Å", "Ir": "4 La at 3.09 Å and 4 Y at 3.09 Å", "Zn": "4 Y at 3.09 Å and 4 La at 3.09 Å"}, "shortest_distances_of_other_pairs_Å": {"Ir–Zn": 3.57}, "lowest_mixture_of_other_formulas": [{"formula": "LaZn2", "space_group": "Imma", "share_of_atoms": 0.321, "formation_energy_eV_per_atom": -0.4, "structure_is_from": "the Materials Project"}, {"formula": "Y5Ir3", "space_group": "P4/ncc", "share_of_atoms": 0.286, "formation_energy_eV_per_atom": -0.832, "structure_is_from": "the Materials Project"}, {"formula": "La2Ir", "space_group": "Pnma", "share_of_atoms": 0.214, "formation_energy_eV_per_atom": -0.685, "structure_is_from": "Alexandria"}, {"formula": "Y2Ir2Zn", "space_group": "Immm", "share_of_atoms": 0.179, "formation_energy_eV_per_atom": -0.843, "structure_is_from": "OQMD"}], "energy_above_that_mixture_meV_per_atom": 107}, "notes_on_the_results": {"notes": ["The formation energy is relative to double hcp La, hcp Y (ferromagnetic in r²SCAN, unlike the real metal; the moments lower that metal by about 40 meV per Y atom), fcc Ir and hcp Zn.", "No lower state came from starting with parallel or opposed spins."]}, "run_times": {"relaxation_and_ground_state": ["The learned potential PET-MAD, first guess at the structure, which DFT may not use (4 atoms): 11 s on 4 vCPUs (AMD EPYC).", "r²SCAN single point, 9 runs: from 4 s (4 atoms, 8×8×8 k-mesh, light settings) to 22 s (8 atoms, 256 k-points, spin-polarised, light settings) on 4 vCPUs (AMD EPYC), summing to 88 s.", "r²SCAN relaxation, 2 runs (4 atoms, 4 steps): 10 s (432 k-points) and 11 s (13×13×13 k-mesh) on 4 vCPUs (AMD EPYC).", "r²SCAN single point with band energies (4 atoms, 8×8×8 k-mesh, bands at 96 k-points): 12 s on 4 vCPUs (AMD EPYC).", "r²SCAN single point with density of states (4 atoms, 12×12×12 k-mesh): 15 s on 4 vCPUs (AMD EPYC).", "r²SCAN+SOC single point with density of states (4 atoms, 12×12×12 k-mesh): 11 s on 16 vCPUs (AMD EPYC).", "Together these used 13 vCPU-minutes."]}}